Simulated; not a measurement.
{"material": "amorphous Sc₀.₉Zr₀.₁O₁.₅₅ on 4H-SiC", "family": "amorphous insulators on GaN and silicon carbide", "design": {"channel": "4H-SiC", "host": "Sc", "guest": "Zr", "share": 0.1, "nitrogen": 0}, "what": "one periodic stack of amorphous Sc₀.₉Zr₀.₁O₁.₅₅ and 4H-SiC(0001), with two interfaces", "formula": "Sc36Zr4C120H24O74Si120", "method": "Quenched from the melt with the learned potential PET-MAD, and partly relaxed in r²SCAN with the channel's inner planes held. The barriers use this stack's line-up, HSE06 edges for the channel, and dielectric-dependent PBE0 edges for the vibrating glass. The channel is two mirrored halves, whose backs are capped with hydrogen and face each other across a gap.", "check_against_measurements": {"summary": "Barriers for holes were compared with 18 photoemission values from three groups, mostly of simple oxides on GaN. A change of insulator within one group's values was 0.63 eV off, against 1.03 eV for predicting no change, but among the metal oxides alone it was hardly better than predicting no change. Barriers for electrons failed the same check (1.6 eV off, no better than no change), and oxynitrides, the interface's own dipole and the other properties are unchecked.", "properties": {"barrier for holes": {"bar": "missed, with an error in a change of 0.63 eV, where 0.5 was allowed and predicting no change gives 1.03", "least_change_taken_as_resolved": "0.65 eV"}}, "failed": {"barrier for electrons": "an error in a change of 1.63 eV, against a bar of 0.50 and 1.60 for predicting no change"}}, "known_limit": "Against 12 measured cases on GaN and SiC, ten of this method's conduction edges were within about 0.8 eV, as often high as low. MgO's was about 3 eV too low, and that of an oxide of Al and Ti 1.5 eV too high. So a change in the barrier for electrons between insulators was no better than predicting none.", "caveats": ["By our own rule, a cell is partly crystallised if its cations' strongest Bragg peak is over half a perfect crystal's. Glassy ones have 0.15 to 0.4 of it, and some lie between.", "The hybrid's gaps of these glasses can miss those of real films by about 2 eV either way. Silica's is 9.9 eV against a measured 8.9 (Afanas'ev and Stesmans, 2000), and MgO's barriers on GaN are 2.3 eV for holes and 0.1 for electrons, against a measured 1.2 and 2.8 (Supardan and colleagues, 2019)."], "quench_ps": 13.8, "partly_crystallised": false, "strongest_bragg_peak_of_the_cations": 0.342, "barriers_ev": {"electrons": 0.746, "holes": 1.941}, "r2scan_gap_at_one_k_point_ev": 2.122, "largest_force_left_ev_angstrom": 0.158, "structure_from_learned_potential": {"lattice_angstrom": [[9.228, 5.328, 0.0], [-9.228, 5.328, 0.0], [0.0, 0.0, 46.262]], "sites_fractional": [["Si", 0.0019, 0.5022, 0.5936], ["Si", 0.166, 0.8344, 0.5931], ["Si", 0.0001, 0.0016, 0.5919], ["Si", 0.1671, 0.3368, 0.5934], ["Si", 0.3338, 0.666, 0.5943], ["Si", 0.3336, 0.1686, 0.5922], ["Si", 0.4999, 0.4996, 0.5924], ["Si", 0.665, 0.8347, 0.5922], ["Si", 0.4975, 0.9999, 0.5918], ["Si", 0.6656, 0.3341, 0.5924], ["Si", 0.8324, 0.6679, 0.5927], ["Si", 0.8321, 0.1678, 0.5921], ["C", 0.1673, 0.6676, 0.5799], ["C", 0.3314, 0.9999, 0.5788], ["C", 0.1658, 0.1693, 0.5791], ["C", 0.3333, 0.5005, 0.5794], ["C", 0.4983, 0.8326, 0.5791], ["C", 0.5006, 0.334, 0.5785], ["C", 0.6667, 0.6683, 0.5791], ["C", 0.8328, 0.0011, 0.5789], ["C", 0.6658, 0.1675, 0.5789], ["C", 0.8346, 0.5017, 0.5797], ["C", 0.9991, 0.8339, 0.5791], ["C", 0.9998, 0.3352, 0.5794], ["Si", 0.1668, 0.6667, 0.5386], ["Si", 0.3328, 0.9997, 0.538], ["Si", 0.1665, 0.1674, 0.5382], ["Si", 0.3331, 0.5, 0.5384], ["Si", 0.4993, 0.8326, 0.5382], ["Si", 0.5001, 0.3334, 0.5379], ["Si", 0.6667, 0.667, 0.5381], ["Si", 0.8332, 0.0002, 0.5379], ["Si", 0.6664, 0.1669, 0.538], ["Si", 0.8338, 0.5004, 0.5383], ["Si", 0.9998, 0.8333, 0.5381], ["Si", 0.0001, 0.3339, 0.5383], ["C", 0.1667, 0.5, 0.5245], ["C", 0.3333, 0.8333, 0.5245], ["C", 0.1667, 1.0, 0.5245], ["C", 0.3333, 0.3333, 0.5245], ["C", 0.5, 0.6667, 0.5245], ["C", 0.5, 0.1667, 0.5245], ["C", 0.6667, 0.5, 0.5245], ["C", 0.8333, 0.8333, 0.5245], ["C", 0.6667, 1.0, 0.5245], ["C", 0.8333, 0.3333, 0.5245], ["C", 0.0, 0.6667, 0.5245], ["C", 0.0, 0.1667, 0.5245], ["Si", 0.1667, 0.5, 0.4835], ["Si", 0.3333, 0.8333, 0.4835], ["Si", 0.1667, 1.0, 0.4835], ["Si", 0.3333, 0.3333, 0.4835], ["Si", 0.5, 0.6667, 0.4835], ["Si", 0.5, 0.1667, 0.4835], ["Si", 0.6667, 0.5, 0.4835], ["Si", 0.8333, 0.8333, 0.4835], ["Si", 0.6667, 1.0, 0.4835], ["Si", 0.8333, 0.3333, 0.4835], ["Si", 0.0, 0.6667, 0.4835], ["Si", 0.0, 0.1667, 0.4835], ["C", 0.1667, 0.6667, 0.4699], ["C", 0.3333, 0.0, 0.4699], ["C", 0.1667, 0.1667, 0.4699], ["C", 0.3333, 0.5, 0.4699], ["C", 0.5, 0.8333, 0.4699], ["C", 0.5, 0.3333, 0.4699], ["C", 0.6667, 0.6667, 0.4699], ["C", 0.8333, 0.0, 0.4699], ["C", 0.6667, 0.1667, 0.4699], ["C", 0.8333, 0.5, 0.4699], ["C", 0.0, 0.8333, 0.4699], ["C", 0.0, 0.3333, 0.4699], ["Si", 0.1667, 0.6667, 0.4291], ["Si", 0.3333, 0.0, 0.4291], ["Si", 0.1667, 0.1667, 0.4291], ["Si", 0.3333, 0.5, 0.4291], ["Si", 0.5, 0.8333, 0.4291], ["Si", 0.5, 0.3333, 0.4291], ["Si", 0.6667, 0.6667, 0.4291], ["Si", 0.8333, 0.0, 0.4291], ["Si", 0.6667, 0.1667, 0.4291], ["Si", 0.8333, 0.5, 0.4291], ["Si", 0.0, 0.8333, 0.4291], ["Si", 0.0, 0.3333, 0.4291], ["C", 1.0, 0.5, 0.4156], ["C", 0.1667, 0.8333, 0.4156], ["C", 0.0, 0.0, 0.4156], ["C", 0.1667, 0.3333, 0.4156], ["C", 0.3333, 0.6667, 0.4156], ["C", 0.3333, 0.1667, 0.4156], ["C", 0.5, 0.5, 0.4156], ["C", 0.6667, 0.8333, 0.4156], ["C", 0.5, 1.0, 0.4156], ["C", 0.6667, 0.3333, 0.4156], ["C", 0.8333, 0.6667, 0.4156], ["C", 0.8333, 0.1667, 0.4156], ["Si", 1.0, 0.5, 0.3747], ["Si", 0.1667, 0.8333, 0.3747], ["Si", 0.0, 0.0, 0.3747], ["Si", 0.1667, 0.3333, 0.3747], ["Si", 0.3333, 0.6667, 0.3747], ["Si", 0.3333, 0.1667, 0.3747], ["Si", 0.5, 0.5, 0.3747], ["Si", 0.6667, 0.8333, 0.3747], ["Si", 0.5, 1.0, 0.3747], ["Si", 0.6667, 0.3333, 0.3747], ["Si", 0.8333, 0.6667, 0.3747], ["Si", 0.8333, 0.1667, 0.3747], ["C", 0.1667, 0.6667, 0.361], ["C", 0.3333, 0.0, 0.361], ["C", 0.1667, 0.1667, 0.361], ["C", 0.3333, 0.5, 0.361], ["C", 0.5, 0.8333, 0.361], ["C", 0.5, 0.3333, 0.361], ["C", 0.6667, 0.6667, 0.361], ["C", 0.8333, 0.0, 0.361], ["C", 0.6667, 0.1667, 0.361], ["C", 0.8333, 0.5, 0.361], ["C", 0.0, 0.8333, 0.361], ["C", 0.0, 0.3333, 0.361], ["H", 0.1667, 0.6667, 0.3379], ["H", 0.3333, 0.0, 0.3379], ["H", 0.1667, 0.1667, 0.3379], ["H", 0.3333, 0.5, 0.3379], ["H", 0.5, 0.8333, 0.3379], ["H", 0.5, 0.3333, 0.3379], ["H", 0.6667, 0.6667, 0.3379], ["H", 0.8333, 0.0, 0.3379], ["H", 0.6667, 0.1667, 0.3379], ["H", 0.8333, 0.5, 0.3379], ["H", 0.0, 0.8333, 0.3379], ["H", 0.0, 0.3333, 0.3379], ["Si", 0.0, 0.5016, 0.0076], ["Si", 0.1661, 0.8383, 0.9995], ["Si", 0.0023, 0.0035, 0.9992], ["Si", 0.1693, 0.3354, 0.9991], ["Si", 0.3335, 0.6664, 0.9981], ["Si", 0.336, 0.1696, 0.9995], ["Si", 0.4987, 0.5002, 0.9998], ["Si", 0.6683, 0.8339, 0.9984], ["Si", 0.498, 0.9959, 0.998], ["Si", 0.6654, 0.3315, 0.999], ["Si", 0.8318, 0.669, 0.9993], ["Si", 0.8333, 0.1676, 0.9995], ["C", 0.1675, 0.67, 0.013], ["C", 0.3346, 0.0002, 0.0131], ["C", 0.1674, 0.1684, 0.0134], ["C", 0.3325, 0.5015, 0.0131], ["C", 0.5003, 0.832, 0.0125], ["C", 0.5017, 0.3347, 0.0137], ["C", 0.6668, 0.6683, 0.0134], ["C", 0.8346, 0.0019, 0.0129], ["C", 0.6652, 0.1646, 0.0124], ["C", 0.8325, 0.5015, 0.0133], ["C", 0.9991, 0.8348, 0.013], ["C", 0.9999, 0.3337, 0.0135], ["Si", 0.1678, 0.6682, 0.0549], ["Si", 0.334, 0.0004, 0.054], ["Si", 0.1671, 0.167, 0.0541], ["Si", 0.3337, 0.5004, 0.054], ["Si", 0.5004, 0.833, 0.0537], ["Si", 0.4999, 0.3332, 0.0542], ["Si", 0.6666, 0.6675, 0.0541], ["Si", 0.8332, 0.9999, 0.054], ["Si", 0.6654, 0.1654, 0.0538], ["Si", 0.8323, 0.5003, 0.055], ["Si", 0.9998, 0.8342, 0.0541], ["Si", 0.9999, 0.3325, 0.0551], ["C", 0.1667, 0.5, 0.0679], ["C", 0.3333, 0.8333, 0.0679], ["C", 0.1667, 1.0, 0.0679], ["C", 0.3333, 0.3333, 0.0679], ["C", 0.5, 0.6667, 0.0679], ["C", 0.5, 0.1667, 0.0679], ["C", 0.6667, 0.5, 0.0679], ["C", 0.8333, 0.8333, 0.0679], ["C", 0.6667, 1.0, 0.0679], ["C", 0.8333, 0.3333, 0.0679], ["C", 0.0, 0.6667, 0.0679], ["C", 0.0, 0.1667, 0.0679], ["Si", 0.1667, 0.5, 0.1089], ["Si", 0.3333, 0.8333, 0.1089], ["Si", 0.1667, 1.0, 0.1089], ["Si", 0.3333, 0.3333, 0.1089], ["Si", 0.5, 0.6667, 0.1089], ["Si", 0.5, 0.1667, 0.1089], ["Si", 0.6667, 0.5, 0.1089], ["Si", 0.8333, 0.8333, 0.1089], ["Si", 0.6667, 1.0, 0.1089], ["Si", 0.8333, 0.3333, 0.1089], ["Si", 0.0, 0.6667, 0.1089], ["Si", 0.0, 0.1667, 0.1089], ["C", 0.1667, 0.6667, 0.1225], ["C", 0.3333, 0.0, 0.1225], ["C", 0.1667, 0.1667, 0.1225], ["C", 0.3333, 0.5, 0.1225], ["C", 0.5, 0.8333, 0.1225], ["C", 0.5, 0.3333, 0.1225], ["C", 0.6667, 0.6667, 0.1225], ["C", 0.8333, 0.0, 0.1225], ["C", 0.6667, 0.1667, 0.1225], ["C", 0.8333, 0.5, 0.1225], ["C", 0.0, 0.8333, 0.1225], ["C", 0.0, 0.3333, 0.1225], ["Si", 0.1667, 0.6667, 0.1633], ["Si", 0.3333, 0.0, 0.1633], ["Si", 0.1667, 0.1667, 0.1633], ["Si", 0.3333, 0.5, 0.1633], ["Si", 0.5, 0.8333, 0.1633], ["Si", 0.5, 0.3333, 0.1633], ["Si", 0.6667, 0.6667, 0.1633], ["Si", 0.8333, 0.0, 0.1633], ["Si", 0.6667, 0.1667, 0.1633], ["Si", 0.8333, 0.5, 0.1633], ["Si", 0.0, 0.8333, 0.1633], ["Si", 0.0, 0.3333, 0.1633], ["C", 1.0, 0.5, 0.1768], ["C", 0.1667, 0.8333, 0.1768], ["C", 0.0, 0.0, 0.1768], ["C", 0.1667, 0.3333, 0.1768], ["C", 0.3333, 0.6667, 0.1768], ["C", 0.3333, 0.1667, 0.1768], ["C", 0.5, 0.5, 0.1768], ["C", 0.6667, 0.8333, 0.1768], ["C", 0.5, 1.0, 0.1768], ["C", 0.6667, 0.3333, 0.1768], ["C", 0.8333, 0.6667, 0.1768], ["C", 0.8333, 0.1667, 0.1768], ["Si", 1.0, 0.5, 0.2177], ["Si", 0.1667, 0.8333, 0.2177], ["Si", 0.0, 0.0, 0.2177], ["Si", 0.1667, 0.3333, 0.2177], ["Si", 0.3333, 0.6667, 0.2177], ["Si", 0.3333, 0.1667, 0.2177], ["Si", 0.5, 0.5, 0.2177], ["Si", 0.6667, 0.8333, 0.2177], ["Si", 0.5, 1.0, 0.2177], ["Si", 0.6667, 0.3333, 0.2177], ["Si", 0.8333, 0.6667, 0.2177], ["Si", 0.8333, 0.1667, 0.2177], ["C", 0.1667, 0.6667, 0.2313], ["C", 0.3333, 0.0, 0.2313], ["C", 0.1667, 0.1667, 0.2313], ["C", 0.3333, 0.5, 0.2313], ["C", 0.5, 0.8333, 0.2313], ["C", 0.5, 0.3333, 0.2313], ["C", 0.6667, 0.6667, 0.2313], ["C", 0.8333, 0.0, 0.2313], ["C", 0.6667, 0.1667, 0.2313], ["C", 0.8333, 0.5, 0.2313], ["C", 0.0, 0.8333, 0.2313], ["C", 0.0, 0.3333, 0.2313], ["H", 0.1667, 0.6667, 0.2545], ["H", 0.3333, 0.0, 0.2545], ["H", 0.1667, 0.1667, 0.2545], ["H", 0.3333, 0.5, 0.2545], ["H", 0.5, 0.8333, 0.2545], ["H", 0.5, 0.3333, 0.2545], ["H", 0.6667, 0.6667, 0.2545], ["H", 0.8333, 0.0, 0.2545], ["H", 0.6667, 0.1667, 0.2545], ["H", 0.8333, 0.5, 0.2545], ["H", 0.0, 0.8333, 0.2545], ["H", 0.0, 0.3333, 0.2545], ["O", 0.7579, 0.6833, 0.7793], ["Sc", 0.8406, 0.8209, 0.9344], ["Zr", 0.4998, 0.1543, 0.8904], ["O", 0.1699, 0.6699, 0.6819], ["Sc", 0.6825, 0.0173, 0.9397], ["O", 0.1626, 0.1772, 0.9099], ["O", 0.4991, 0.5005, 0.965], ["Sc", 0.622, 0.1158, 0.7713], ["O", 0.6697, 0.8451, 0.6281], ["O", 0.4993, 0.3278, 0.6857], ["O", 0.018, 0.8873, 0.9078], ["O", 0.6759, 0.1536, 0.6798], ["Sc", 0.0925, 0.0546, 0.8167], ["O", 0.1674, 0.8466, 0.9639], ["Sc", 0.9739, 0.0188, 0.8795], ["O", 0.8812, 0.9576, 0.8011], ["O", 0.4533, 0.0803, 0.7977], ["Sc", 0.8389, 0.2314, 0.8753], ["O", 0.7125, 0.635, 0.9094], ["O", 0.0053, 0.5034, 0.6301], ["O", 0.01, 0.8938, 0.8488], ["O", 0.9512, 0.3976, 0.8494], ["Sc", 0.7707, 0.8601, 0.7624], ["Sc", 0.2865, 0.801, 0.9376], ["O", 0.1504, 0.1438, 0.6811], ["O", 0.6399, 0.2858, 0.8576], ["Zr", 0.6313, 0.4768, 0.6578], ["Sc", 0.3183, 0.1082, 0.766], ["O", 0.6736, 0.3422, 0.6282], ["O", 0.1959, 0.1421, 0.7369], ["O", 0.4869, 0.8361, 0.6903], ["Sc", 0.1867, 0.0363, 0.9373], ["O", 0.4367, 0.0285, 0.7396], ["O", 0.3554, 0.0459, 0.855], ["O", 0.4922, 0.8187, 0.8228], ["O", 0.2754, 0.7486, 0.7809], ["Sc", 0.4602, 0.6108, 0.8382], ["O", 0.5541, 0.6861, 0.7444], ["O", 0.6213, 0.3929, 0.8029], ["O", 0.3431, 0.0237, 0.6863], ["O", 0.156, 0.8349, 0.6286], ["Sc", 0.3288, 0.8832, 0.8197], ["O", 0.1509, 0.9181, 0.7943], ["O", 0.1176, 0.1792, 0.8518], ["O", 0.4779, 0.317, 0.7431], ["O", 0.5101, 0.4962, 0.6273], ["O", 0.2925, 0.536, 0.8668], ["Sc", 0.8275, 0.8319, 0.6551], ["Sc", 0.212, 0.0189, 0.6545], ["O", 0.8236, 0.4968, 0.674], ["Sc", 0.8348, 0.1445, 0.7089], ["O", 0.442, 0.4005, 0.8554], ["Sc", 0.0137, 0.1724, 0.6537], ["Sc", 0.0862, 0.7376, 0.7727], ["O", 0.1583, 0.3425, 0.6293], ["O", 0.937, 0.5956, 0.7986], ["O", 0.8183, 0.0538, 0.8578], ["Sc", 0.0119, 0.6733, 0.6588], ["Sc", 0.2958, 0.856, 0.7091], ["O", 0.4979, 0.9803, 0.9622], ["Sc", 0.5667, 0.4948, 0.7739], ["Sc", 0.5462, 0.1907, 0.7111], ["O", 0.1536, 0.3331, 0.9647], ["Sc", 0.6349, 0.4764, 0.942], ["O", 0.1859, 0.7422, 0.8476], ["Sc", 0.815, 0.4089, 0.821], ["Sc", 0.161, 0.8629, 0.8784], ["O", 0.3301, 0.166, 0.6268], ["Sc", 0.8558, 0.7203, 0.8218], ["Sc", 0.2094, 0.5252, 0.6604], ["O", 0.2896, 0.2068, 0.8007], ["O", 0.1579, 0.6982, 0.9041], ["Zr", 0.6092, 0.9633, 0.6572], ["O", 0.832, 0.1695, 0.628], ["O", 0.8463, 0.0089, 0.9164], ["O", 0.7556, 0.1904, 0.8058], ["O", 0.8407, 0.1712, 0.9637], ["O", 0.999, 0.0024, 0.628], ["O", 0.3326, 0.1664, 0.9649], ["Sc", 0.0205, 0.2147, 0.9346], ["O", 0.3174, 0.6727, 0.9635], ["O", 0.0057, 0.8487, 0.676], ["Sc", 0.4515, 0.7333, 0.7792], ["O", 0.6533, 0.116, 0.9038], ["O", 0.8209, 0.664, 0.964], ["O", 0.1198, 0.8364, 0.7325], ["O", 0.8344, 0.5702, 0.8512], ["Sc", 0.7278, 0.9985, 0.8192], ["Sc", 0.4567, 0.2375, 0.826], ["O", 0.8306, 0.6702, 0.6289], ["O", 0.006, 0.002, 0.9633], ["O", 0.6782, 0.3444, 0.9645], ["O", 0.3195, 0.988, 0.9119], ["O", 0.6834, 0.8467, 0.9627], ["O", 0.8149, 0.0024, 0.6739], ["O", 0.667, 0.6796, 0.8463], ["O", 0.0245, 0.3281, 0.899], ["O", 0.9798, 0.3049, 0.6806], ["O", 0.4406, 0.5566, 0.7967], ["Sc", 0.0543, 0.9751, 0.7144], ["O", 0.5417, 0.3444, 0.9065], ["Sc", 0.514, 0.67, 0.7028], ["Sc", 0.321, 0.2979, 0.708], ["Sc", 0.1198, 0.5565, 0.8715], ["O", 0.3309, 0.656, 0.6294], ["O", 0.6676, 0.6665, 0.6786], ["O", 0.4999, 0.9961, 0.627], ["Zr", 0.6548, 0.5115, 0.8728], ["Sc", 0.2429, 0.3318, 0.8775], ["O", 0.6369, 0.9346, 0.7745], ["Sc", 0.8296, 0.3314, 0.655], ["O", 0.8818, 0.9892, 0.7294], ["O", 0.7285, 0.2109, 0.7343], ["O", 0.3301, 0.4875, 0.693]]}, "structure_after_r2scan": {"lattice_angstrom": [[9.228, 5.328, 0.0], [-9.228, 5.328, 0.0], [0.0, 0.0, 46.262]], "sites_fractional": [["Si", 0.0018, 0.5008, 0.5934], ["Si", 0.1661, 0.8331, 0.5929], ["Si", 0.0004, 0.0004, 0.5918], ["Si", 0.1672, 0.3356, 0.5933], ["Si", 0.3338, 0.665, 0.5941], ["Si", 0.3338, 0.1677, 0.5922], ["Si", 0.5, 0.4987, 0.5925], ["Si", 0.6652, 0.8337, 0.5921], ["Si", 0.4979, 0.9992, 0.5919], ["Si", 0.6657, 0.333, 0.5923], ["Si", 0.8325, 0.6667, 0.5926], ["Si", 0.8322, 0.1665, 0.5921], ["C", 0.1674, 0.6667, 0.5799], ["C", 0.3319, 0.9992, 0.5788], ["C", 0.1662, 0.1685, 0.5792], ["C", 0.3336, 0.4997, 0.5795], ["C", 0.4985, 0.8319, 0.5792], ["C", 0.5006, 0.3332, 0.5786], ["C", 0.6666, 0.6674, 0.5792], ["C", 0.8331, 0.0002, 0.5789], ["C", 0.666, 0.1667, 0.5789], ["C", 0.8346, 0.5007, 0.5796], ["C", 0.9994, 0.8331, 0.5791], ["C", 0.9998, 0.3341, 0.5794], ["Si", 0.1668, 0.6665, 0.5386], ["Si", 0.3329, 0.9995, 0.5381], ["Si", 0.1665, 0.1672, 0.5382], ["Si", 0.3332, 0.4997, 0.5384], ["Si", 0.4993, 0.8324, 0.5382], ["Si", 0.5001, 0.3331, 0.538], ["Si", 0.6666, 0.6668, 0.5382], ["Si", 0.8333, 1.0, 0.538], ["Si", 0.6664, 0.1667, 0.538], ["Si", 0.8338, 0.5002, 0.5383], ["Si", 0.9998, 0.8331, 0.5381], ["Si", 0.0, 0.3336, 0.5383], ["C", 0.1667, 0.5, 0.5245], ["C", 0.3333, 0.8333, 0.5245], ["C", 0.1667, 1.0, 0.5245], ["C", 0.3333, 0.3333, 0.5245], ["C", 0.5, 0.6667, 0.5245], ["C", 0.5, 0.1667, 0.5245], ["C", 0.6667, 0.5, 0.5245], ["C", 0.8333, 0.8333, 0.5245], ["C", 0.6667, 1.0, 0.5245], ["C", 0.8333, 0.3333, 0.5245], ["C", 0.0, 0.6667, 0.5245], ["C", 0.0, 0.1667, 0.5245], ["Si", 0.1667, 0.5, 0.4835], ["Si", 0.3333, 0.8333, 0.4835], ["Si", 0.1667, 1.0, 0.4835], ["Si", 0.3333, 0.3333, 0.4835], ["Si", 0.5, 0.6667, 0.4835], ["Si", 0.5, 0.1667, 0.4835], ["Si", 0.6667, 0.5, 0.4835], ["Si", 0.8333, 0.8333, 0.4835], ["Si", 0.6667, 1.0, 0.4835], ["Si", 0.8333, 0.3333, 0.4835], ["Si", 0.0, 0.6667, 0.4835], ["Si", 0.0, 0.1667, 0.4835], ["C", 0.1667, 0.6667, 0.4699], ["C", 0.3333, 0.0, 0.4699], ["C", 0.1667, 0.1667, 0.4699], ["C", 0.3333, 0.5, 0.4699], ["C", 0.5, 0.8333, 0.4699], ["C", 0.5, 0.3333, 0.4699], ["C", 0.6667, 0.6667, 0.4699], ["C", 0.8333, 0.0, 0.4699], ["C", 0.6667, 0.1667, 0.4699], ["C", 0.8333, 0.5, 0.4699], ["C", 0.0, 0.8333, 0.4699], ["C", 0.0, 0.3333, 0.4699], ["Si", 0.1667, 0.6667, 0.4291], ["Si", 0.3333, 0.0, 0.4291], ["Si", 0.1667, 0.1667, 0.4291], ["Si", 0.3333, 0.5, 0.4291], ["Si", 0.5, 0.8333, 0.4291], ["Si", 0.5, 0.3333, 0.4291], ["Si", 0.6667, 0.6667, 0.4291], ["Si", 0.8333, 0.0, 0.4291], ["Si", 0.6667, 0.1667, 0.4291], ["Si", 0.8333, 0.5, 0.4291], ["Si", 0.0, 0.8333, 0.4291], ["Si", 0.0, 0.3333, 0.4291], ["C", 1.0, 0.5, 0.4156], ["C", 0.1667, 0.8333, 0.4156], ["C", 0.0, 0.0, 0.4156], ["C", 0.1667, 0.3333, 0.4156], ["C", 0.3333, 0.6667, 0.4156], ["C", 0.3333, 0.1667, 0.4156], ["C", 0.5, 0.5, 0.4156], ["C", 0.6667, 0.8333, 0.4156], ["C", 0.5, 1.0, 0.4156], ["C", 0.6667, 0.3333, 0.4156], ["C", 0.8333, 0.6667, 0.4156], ["C", 0.8333, 0.1667, 0.4156], ["Si", 1.0, 0.5, 0.3747], ["Si", 0.1667, 0.8333, 0.3747], ["Si", 0.0, 0.0, 0.3747], ["Si", 0.1667, 0.3333, 0.3747], ["Si", 0.3333, 0.6667, 0.3747], ["Si", 0.3333, 0.1667, 0.3747], ["Si", 0.5, 0.5, 0.3747], ["Si", 0.6667, 0.8333, 0.3747], ["Si", 0.5, 1.0, 0.3747], ["Si", 0.6667, 0.3333, 0.3747], ["Si", 0.8333, 0.6667, 0.3747], ["Si", 0.8333, 0.1667, 0.3747], ["C", 0.1667, 0.6667, 0.361], ["C", 0.3333, 0.0, 0.361], ["C", 0.1667, 0.1667, 0.361], ["C", 0.3333, 0.5, 0.361], ["C", 0.5, 0.8333, 0.361], ["C", 0.5, 0.3333, 0.361], ["C", 0.6667, 0.6667, 0.361], ["C", 0.8333, 0.0, 0.361], ["C", 0.6667, 0.1667, 0.361], ["C", 0.8333, 0.5, 0.361], ["C", 0.0, 0.8333, 0.361], ["C", 0.0, 0.3333, 0.361], ["H", 0.1667, 0.6667, 0.3379], ["H", 0.3333, 0.0, 0.3379], ["H", 0.1667, 0.1667, 0.3379], ["H", 0.3333, 0.5, 0.3379], ["H", 0.5, 0.8333, 0.3379], ["H", 0.5, 0.3333, 0.3379], ["H", 0.6667, 0.6667, 0.3379], ["H", 0.8333, 0.0, 0.3379], ["H", 0.6667, 0.1667, 0.3379], ["H", 0.8333, 0.5, 0.3379], ["H", 0.0, 0.8333, 0.3379], ["H", 0.0, 0.3333, 0.3379], ["Si", 0.9994, 0.5, 0.0074], ["Si", 0.1655, 0.8355, 0.9996], ["Si", 0.0019, 0.0013, 0.9991], ["Si", 0.1687, 0.3335, 0.9993], ["Si", 0.3332, 0.6641, 0.9986], ["Si", 0.3353, 0.1674, 0.9995], ["Si", 0.4983, 0.4985, 0.9998], ["Si", 0.6679, 0.8318, 0.9985], ["Si", 0.498, 0.9941, 0.998], ["Si", 0.6653, 0.3301, 0.9992], ["Si", 0.831, 0.6665, 0.9994], ["Si", 0.833, 0.1658, 0.9995], ["C", 0.167, 0.6681, 0.0132], ["C", 0.3344, 0.9985, 0.0129], ["C", 0.1672, 0.1666, 0.0134], ["C", 0.3322, 0.4995, 0.0133], ["C", 0.5003, 0.8305, 0.0126], ["C", 0.501, 0.3329, 0.0136], ["C", 0.6663, 0.6665, 0.0134], ["C", 0.8346, 0.0002, 0.0128], ["C", 0.6652, 0.1634, 0.0124], ["C", 0.8322, 0.4999, 0.0134], ["C", 0.9986, 0.8328, 0.0129], ["C", 0.9994, 0.3324, 0.0134], ["Si", 0.1673, 0.6675, 0.0549], ["Si", 0.3339, 1.0, 0.0538], ["Si", 0.167, 0.1666, 0.054], ["Si", 0.3337, 0.4999, 0.054], ["Si", 0.5005, 0.8325, 0.0536], ["Si", 0.4997, 0.3326, 0.054], ["Si", 0.6665, 0.6672, 0.054], ["Si", 0.8332, 0.9995, 0.0538], ["Si", 0.6652, 0.1649, 0.0537], ["Si", 0.8324, 0.5, 0.055], ["Si", 0.9996, 0.8337, 0.054], ["Si", 0.9997, 0.3323, 0.055], ["C", 0.1667, 0.5, 0.0679], ["C", 0.3333, 0.8333, 0.0679], ["C", 0.1667, 1.0, 0.0679], ["C", 0.3333, 0.3333, 0.0679], ["C", 0.5, 0.6667, 0.0679], ["C", 0.5, 0.1667, 0.0679], ["C", 0.6667, 0.5, 0.0679], ["C", 0.8333, 0.8333, 0.0679], ["C", 0.6667, 1.0, 0.0679], ["C", 0.8333, 0.3333, 0.0679], ["C", 0.0, 0.6667, 0.0679], ["C", 0.0, 0.1667, 0.0679], ["Si", 0.1667, 0.5, 0.1089], ["Si", 0.3333, 0.8333, 0.1089], ["Si", 0.1667, 1.0, 0.1089], ["Si", 0.3333, 0.3333, 0.1089], ["Si", 0.5, 0.6667, 0.1089], ["Si", 0.5, 0.1667, 0.1089], ["Si", 0.6667, 0.5, 0.1089], ["Si", 0.8333, 0.8333, 0.1089], ["Si", 0.6667, 1.0, 0.1089], ["Si", 0.8333, 0.3333, 0.1089], ["Si", 0.0, 0.6667, 0.1089], ["Si", 0.0, 0.1667, 0.1089], ["C", 0.1667, 0.6667, 0.1225], ["C", 0.3333, 0.0, 0.1225], ["C", 0.1667, 0.1667, 0.1225], ["C", 0.3333, 0.5, 0.1225], ["C", 0.5, 0.8333, 0.1225], ["C", 0.5, 0.3333, 0.1225], ["C", 0.6667, 0.6667, 0.1225], ["C", 0.8333, 0.0, 0.1225], ["C", 0.6667, 0.1667, 0.1225], ["C", 0.8333, 0.5, 0.1225], ["C", 0.0, 0.8333, 0.1225], ["C", 0.0, 0.3333, 0.1225], ["Si", 0.1667, 0.6667, 0.1633], ["Si", 0.3333, 0.0, 0.1633], ["Si", 0.1667, 0.1667, 0.1633], ["Si", 0.3333, 0.5, 0.1633], ["Si", 0.5, 0.8333, 0.1633], ["Si", 0.5, 0.3333, 0.1633], ["Si", 0.6667, 0.6667, 0.1633], ["Si", 0.8333, 0.0, 0.1633], ["Si", 0.6667, 0.1667, 0.1633], ["Si", 0.8333, 0.5, 0.1633], ["Si", 0.0, 0.8333, 0.1633], ["Si", 0.0, 0.3333, 0.1633], ["C", 1.0, 0.5, 0.1768], ["C", 0.1667, 0.8333, 0.1768], ["C", 0.0, 0.0, 0.1768], ["C", 0.1667, 0.3333, 0.1768], ["C", 0.3333, 0.6667, 0.1768], ["C", 0.3333, 0.1667, 0.1768], ["C", 0.5, 0.5, 0.1768], ["C", 0.6667, 0.8333, 0.1768], ["C", 0.5, 1.0, 0.1768], ["C", 0.6667, 0.3333, 0.1768], ["C", 0.8333, 0.6667, 0.1768], ["C", 0.8333, 0.1667, 0.1768], ["Si", 1.0, 0.5, 0.2177], ["Si", 0.1667, 0.8333, 0.2177], ["Si", 0.0, 0.0, 0.2177], ["Si", 0.1667, 0.3333, 0.2177], ["Si", 0.3333, 0.6667, 0.2177], ["Si", 0.3333, 0.1667, 0.2177], ["Si", 0.5, 0.5, 0.2177], ["Si", 0.6667, 0.8333, 0.2177], ["Si", 0.5, 1.0, 0.2177], ["Si", 0.6667, 0.3333, 0.2177], ["Si", 0.8333, 0.6667, 0.2177], ["Si", 0.8333, 0.1667, 0.2177], ["C", 0.1667, 0.6667, 0.2313], ["C", 0.3333, 0.0, 0.2313], ["C", 0.1667, 0.1667, 0.2313], ["C", 0.3333, 0.5, 0.2313], ["C", 0.5, 0.8333, 0.2313], ["C", 0.5, 0.3333, 0.2313], ["C", 0.6667, 0.6667, 0.2313], ["C", 0.8333, 0.0, 0.2313], ["C", 0.6667, 0.1667, 0.2313], ["C", 0.8333, 0.5, 0.2313], ["C", 0.0, 0.8333, 0.2313], ["C", 0.0, 0.3333, 0.2313], ["H", 0.1667, 0.6667, 0.2545], ["H", 0.3333, 0.0, 0.2545], ["H", 0.1667, 0.1667, 0.2545], ["H", 0.3333, 0.5, 0.2545], ["H", 0.5, 0.8333, 0.2545], ["H", 0.5, 0.3333, 0.2545], ["H", 0.6667, 0.6667, 0.2545], ["H", 0.8333, 0.0, 0.2545], ["H", 0.6667, 0.1667, 0.2545], ["H", 0.8333, 0.5, 0.2545], ["H", 0.0, 0.8333, 0.2545], ["H", 0.0, 0.3333, 0.2545], ["O", 0.7595, 0.6733, 0.7785], ["Sc", 0.837, 0.8116, 0.9345], ["Zr", 0.4971, 0.1457, 0.8901], ["O", 0.1697, 0.666, 0.6817], ["Sc", 0.6827, 0.0128, 0.9399], ["O", 0.161, 0.1636, 0.9101], ["O", 0.4991, 0.4989, 0.965], ["Sc", 0.6214, 0.1051, 0.7717], ["O", 0.6701, 0.8431, 0.6281], ["O", 0.5026, 0.3238, 0.6856], ["O", 0.0165, 0.875, 0.9084], ["O", 0.6778, 0.1504, 0.6801], ["Sc", 0.09, 0.0405, 0.817], ["O", 0.166, 0.8398, 0.9639], ["Sc", 0.9733, 0.0047, 0.8796], ["O", 0.8782, 0.9425, 0.8015], ["O", 0.4497, 0.068, 0.7974], ["Sc", 0.8418, 0.2131, 0.8765], ["O", 0.7103, 0.6255, 0.909], ["O", 0.0046, 0.5004, 0.63], ["O", 0.0088, 0.8797, 0.849], ["O", 0.9428, 0.3816, 0.8507], ["Sc", 0.7705, 0.8513, 0.7622], ["Sc", 0.2849, 0.7921, 0.9379], ["O", 0.1508, 0.1403, 0.6808], ["O", 0.6299, 0.2821, 0.8572], ["Zr", 0.6316, 0.4734, 0.6573], ["Sc", 0.3145, 0.0929, 0.7652], ["O", 0.6736, 0.3395, 0.6281], ["O", 0.199, 0.1371, 0.7364], ["O", 0.4877, 0.8324, 0.6899], ["Sc", 0.1876, 0.0265, 0.9378], ["O", 0.4392, 0.0197, 0.7394], ["O", 0.3518, 0.0332, 0.8547], ["O", 0.4867, 0.8036, 0.8224], ["O", 0.2719, 0.7365, 0.7797], ["Sc", 0.4538, 0.5941, 0.8374], ["O", 0.5536, 0.6796, 0.744], ["O", 0.6186, 0.3818, 0.8026], ["O", 0.3396, 0.0191, 0.6868], ["O", 0.1567, 0.8326, 0.6284], ["Sc", 0.3232, 0.87, 0.8191], ["O", 0.1488, 0.9024, 0.7948], ["O", 0.1159, 0.1654, 0.8522], ["O", 0.48, 0.3047, 0.743], ["O", 0.5094, 0.4946, 0.6275], ["O", 0.2858, 0.5216, 0.8656], ["Sc", 0.8275, 0.8285, 0.6548], ["Sc", 0.2127, 0.0159, 0.6541], ["O", 0.8246, 0.4943, 0.6738], ["Sc", 0.8369, 0.1404, 0.7087], ["O", 0.4357, 0.3886, 0.8549], ["Sc", 0.0145, 0.17, 0.6535], ["Sc", 0.0813, 0.7239, 0.7722], ["O", 0.1579, 0.3397, 0.6292], ["O", 0.9341, 0.5821, 0.7989], ["O", 0.8167, 0.035, 0.858], ["Sc", 0.0127, 0.6699, 0.6584], ["Sc", 0.2977, 0.8516, 0.7091], ["O", 0.4993, 0.9779, 0.9622], ["Sc", 0.5685, 0.4847, 0.7732], ["Sc", 0.5482, 0.1868, 0.7116], ["O", 0.1535, 0.3301, 0.9648], ["Sc", 0.6305, 0.469, 0.9419], ["O", 0.1829, 0.7297, 0.8475], ["Sc", 0.8104, 0.3955, 0.8216], ["Sc", 0.1597, 0.8507, 0.8784], ["O", 0.3305, 0.1648, 0.627], ["Sc", 0.8537, 0.7077, 0.8217], ["Sc", 0.2109, 0.5223, 0.66], ["O", 0.2844, 0.1921, 0.8], ["O", 0.1573, 0.6872, 0.9042], ["Zr", 0.6105, 0.9615, 0.6568], ["O", 0.8314, 0.1666, 0.6281], ["O", 0.8455, 0.0023, 0.9163], ["O", 0.7488, 0.1748, 0.8074], ["O", 0.8399, 0.1662, 0.9637], ["O", 0.9995, 0.0, 0.628], ["O", 0.3317, 0.1621, 0.9648], ["Sc", 0.0226, 0.203, 0.9356], ["O", 0.3175, 0.668, 0.9639], ["O", 0.0061, 0.8449, 0.6758], ["Sc", 0.4489, 0.7219, 0.7788], ["O", 0.653, 0.109, 0.9031], ["O", 0.8194, 0.6591, 0.964], ["O", 0.1234, 0.8354, 0.7332], ["O", 0.8334, 0.56, 0.8516], ["Sc", 0.7223, 0.9814, 0.8197], ["Sc", 0.4515, 0.2262, 0.8255], ["O", 0.8302, 0.6675, 0.6288], ["O", 0.0066, 0.9996, 0.9631], ["O", 0.6778, 0.3417, 0.9646], ["O", 0.3192, 0.9773, 0.9118], ["O", 0.6832, 0.8433, 0.9628], ["O", 0.8165, 0.999, 0.6739], ["O", 0.6616, 0.6633, 0.8451], ["O", 0.0289, 0.3144, 0.8991], ["O", 0.9804, 0.302, 0.6806], ["O", 0.4395, 0.5446, 0.7957], ["Sc", 0.0553, 0.9703, 0.714], ["O", 0.5337, 0.3329, 0.9069], ["Sc", 0.5142, 0.6656, 0.7022], ["Sc", 0.3224, 0.2923, 0.7072], ["Sc", 0.1155, 0.5444, 0.8713], ["O", 0.3313, 0.6557, 0.6294], ["O", 0.6686, 0.6629, 0.6785], ["O", 0.5006, 0.9957, 0.6272], ["Zr", 0.6501, 0.4987, 0.8724], ["Sc", 0.2388, 0.3197, 0.878], ["O", 0.6363, 0.9238, 0.7751], ["Sc", 0.8296, 0.3287, 0.655], ["O", 0.8832, 0.9845, 0.7296], ["O", 0.73, 0.2032, 0.735], ["O", 0.3307, 0.4826, 0.6926]]}, "definitions": "The barrier for holes is the channel's valence edge less the insulator's, and that for electrons is the insulator's conduction edge less the channel's. By our own rule, the glass's valence edge passes over one filled level for every 20 anions, which in oxides usually puts it 0.2 to 0.7 eV under the highest, and with nitrogen can put it further. Its conduction edge passes over up to as many empty levels that are spread over fewer than ten atoms.", "run_times": ["r²SCAN and HSE06 on the channel's crystal (8 atoms): 8 s on 16 vCPUs (Intel Xeon).", "melt, quench and vibrations of the glass with PET-MAD, 6 runs (102 atoms): 2,577 to 2,705 s each on 4 vCPUs (AMD EPYC).", "r²SCAN relaxation of the glass in the DFT code, 6 runs (102 atoms): 102 to 229 s each on 16 vCPUs (AMD EPYC, Intel Xeon).", "levels of the glass in the DFT code, once with HSE06 and twice with dielectric-dependent PBE0, 6 runs (102 atoms): 208 to 728 s each on 16 vCPUs (AMD EPYC, Intel Xeon).", "melt and quench of the insulator on the channel with PET-MAD, 10 runs (282 atoms): 1,263 to 1,778 s each on 16 vCPUs (AMD EPYC).", "r²SCAN relaxation of the stack in the DFT code, 10 runs (378 atoms): 177 to 737 s each on 16 vCPUs (AMD EPYC, Intel Xeon)."]}